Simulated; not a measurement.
{"material": "amorphous SiO₂/largely crystalline HfO₂ with an oxide layer of Ca, at 3.6×10¹⁴ cations/cm²", "family": "thinner and thicker dipole layers between amorphous silica and largely crystalline hafnia", "design": {"dopant": "Ca", "codopant": null, "share": 50, "cations": 4}, "added_cations_1e14_per_cm2": {"Ca": 3.63}, "method": "Learned potentials made this structure. NEP89 quenched the two films, and PET-MAD relaxed them, and then, with every mass set to 25 u, melted the middle of the stack at 5000 K, held it at 3200 K for 4.5 ps, cooled it to 1400 K in 9 ps and then to 100 K, and relaxed it. r²SCAN at 500 eV (PAW, Γ point, dipole correction) then relaxed it for up to 12 steps, towards 0.12 eV/Å. Atoms tagged 0 stayed where the potentials put them, and those tagged 2 moved as one body. The undoped stacks' and crystalline oxides' values were calculated beforehand in the DFT code, with the same PAW files. A threshold shift is the vacuum step of a blank, which is the same stack with a layer of HfO₂, less this stack's. The blank's layer has as many cations as this one. What HSE06 adds to the blank is taken from a blank with eight. No cell was tested for whether bonds still join the silica to the hafnia.", "check_against_measurements": "At this dose the method failed its check. With La, Al and Y, mean shifts from the blank were 0.165 V off, where predicting no shift gives 0.166, though the three came out in the measured order. From the stack with no layer, which wasn't the check's zero, they were 0.05 V off. The measured values were interpolated or scaled from other doses, and the other elements and quantities are unchecked at this one. No measured shift was compared for Ca.", "limits": "There is no silicon channel, gate metal or fixed charge, and the layer was put at the interface by hand. The potentials have no explicit long-range electrostatics. PET-MAD's energies favour large dipoles more than r²SCAN's do, so it probably exaggerates differences between layers. The slab's free faces can set its gap. The melt's height is fixed by an assumed volume for each oxide, which the added thickness mostly repeats.", "note": "This is one small glass. Its step scatters from glass to glass by 0.6 to 1.2 V, depending on the layer, so only the mean of many is a prediction. A state's shares are as the DFT code divides it among the atoms, and another division would give other shares.", "zero_of_the_shifts": "The blank only adds HfO₂ to HfO₂, which should shift nothing, yet its vacuum step lies 0.21 ± 0.05 V from that of the stack with no layer, for an unknown cause. So the zero of these shifts is unsure by about that much, and those from the blank were mostly more negative than the measured ones.", "threshold_shift_of_all_cells_V": {"mean": -0.455, "standard_error": 0.08, "cells": 128, "mean_from_the_stack_with_no_layer": -0.241}, "r2SCAN": {"vacuum_step_hafnia_less_silica_eV": -1.105, "slab_gap_eV": 3.77, "highest_filled_state_shares": {"O": 0.94, "Si": 0.02, "Hf": 0.01, "Ca": 0.02}, "lowest_empty_state_shares": {"O": 0.42, "Si": 0.0, "Hf": 0.58, "Ca": 0.0}, "threshold_shift_V": 0.118, "largest_force_left_eV_per_angstrom": 0.096, "dopants": {"Ca": {"effective_coordination_number": 4.62, "oxygen_bond_angstrom": 2.316, "share_of_its_oxygens_on_Si": 0.65, "share_of_its_oxygens_on_Hf": 0.71}}, "Si_O_Si_bridges": 40, "oxygens_on_one_Si": 16, "O_O_bonds": 0}, "structure_from_the_learned_potentials": {"cell_angstrom": [10.5, 10.5, 27.0], "elements": "O O O O O O Si O O O O Si O Si O O O O O O Si Si O O O Si O O Si Si O O Si O O O Si Si O O O Si O Si O Si O O O O O Si Si Si O O Si Si O Si O Si O Si O O O Si O O O Si O O O Hf O O O Hf Hf Hf O O O Hf Hf O O O O O O O O O O O Hf O O Hf O Hf O Hf O O Hf Hf O O Hf O O Hf Hf Hf O O O O O Hf Hf Hf O O O O O O Hf O O O Hf Hf O O Hf Hf O O Ca O O O Ca Ca O Ca", "tags": "10001101011011010100010001101011110100110100101110011000110110110010001012112222121121221212222111111221211221212112211222212111121221121112221211111111", "positions_angstrom": [[9.606, 2.246, 13.942], [0.661, 9.747, 8.002], [6.392, 0.08, 5.737], [7.056, 6.276, 7.627], [5.281, 4.079, 17.391], [6.818, 4.395, 9.714], [3.548, 4.322, 8.249], [9.982, 2.919, 11.181], [1.014, 5.761, 5.379], [1.462, 9.377, 10.474], [6.146, 6.95, 9.963], [2.032, 4.522, 5.678], [3.793, 6.839, 11.467], [6.087, 8.582, 9.512], [0.21, 8.219, 5.884], [8.533, 1.963, 9.207], [8.786, 9.761, 6.727], [3.738, 5.555, 9.284], [6.623, 9.384, 8.152], [3.448, 2.837, 8.896], [7.683, 5.137, 8.558], [4.465, 6.852, 10.04], [4.848, 4.446, 7.28], [6.923, 8.059, 5.802], [3.56, 4.6, 5.026], [10.37, 5.71, 9.252], [5.821, 4.729, 12.179], [0.083, 6.417, 7.791], [1.486, 10.416, 9.24], [8.781, 2.547, 7.752], [6.782, 9.272, 10.84], [3.69, 5.182, 13.805], [2.088, 9.506, 12.018], [3.629, 9.837, 12.033], [0.452, 0.403, 5.624], [2.052, 3.393, 11.254], [10.4, 6.648, 6.181], [6.131, 1.59, 6.305], [0.526, 4.217, 9.247], [8.689, 7.787, 12.006], [1.228, 3.154, 5.229], [8.531, 2.238, 15.159], [7.602, 1.926, 6.864], [0.953, 1.858, 6.19], [0.215, 6.301, 10.788], [5.069, 4.354, 5.673], [8.792, 5.901, 9.43], [4.444, 8.369, 9.324], [9.069, 0.528, 11.305], [2.431, 1.623, 6.8], [10.278, 2.245, 7.244], [0.845, 2.981, 10.317], [8.701, 1.99, 10.805], [3.51, 1.493, 7.992], [5.62, 2.829, 5.353], [5.017, 1.381, 7.458], [7.431, 8.814, 12.302], [7.126, 4.32, 11.345], [8.871, 6.285, 5.694], [4.915, 4.09, 13.412], [1.042, 1.461, 9.657], [7.275, 6.494, 6.036], [8.403, 5.182, 11.904], [9.501, 6.377, 12.001], [2.263, 4.556, 7.29], [8.531, 4.134, 7.62], [7.446, 2.722, 11.525], [10.399, 9.663, 6.557], [6.222, 5.468, 5.281], [3.064, 0.186, 8.801], [1.779, 8.23, 13.015], [7.186, 9.444, 6.616], [1.946, 6.631, 15.81], [3.905, 10.191, 21.961], [1.838, 9.072, 16.407], [9.163, 7.531, 17.73], [9.142, 2.544, 19.96], [7.401, 7.75, 21.916], [7.407, 10.193, 21.964], [5.652, 3.792, 21.544], [9.259, 2.534, 17.872], [7.404, 1.133, 20.439], [6.295, 8.406, 13.375], [2.573, 4.009, 16.51], [3.903, 2.498, 21.911], [9.863, 0.468, 13.124], [3.908, 6.378, 20.438], [9.154, 0.014, 20.15], [7.212, 1.456, 14.789], [3.902, 4.941, 21.969], [10.392, 9.666, 14.707], [2.148, 2.538, 19.959], [0.408, 4.938, 21.974], [9.149, 7.792, 19.958], [5.656, 0.015, 20.147], [4.424, 2.645, 13.035], [0.306, 3.79, 17.881], [9.694, 7.001, 15.886], [4.271, 5.046, 15.941], [8.053, 9.95, 13.335], [9.778, 9.334, 17.726], [5.657, 9.043, 21.536], [5.65, 2.541, 19.956], [2.312, 7.511, 17.709], [7.402, 4.942, 21.973], [0.336, 10.458, 16.574], [4.985, 6.901, 15.938], [0.398, 2.496, 21.914], [9.151, 3.792, 21.548], [6.444, 10.032, 14.944], [5.656, 5.262, 20.154], [5.429, 0.843, 16.434], [7.404, 6.381, 20.444], [3.987, 8.965, 17.82], [6.883, 8.912, 16.534], [2.158, 9.04, 21.536], [0.408, 6.375, 20.441], [5.64, 2.275, 17.814], [10.468, 6.26, 13.333], [2.164, 7.787, 19.952], [7.397, 2.499, 21.916], [3.911, 7.748, 21.909], [9.156, 5.265, 20.161], [5.656, 7.689, 17.602], [3.904, 1.129, 20.436], [0.66, 7.746, 14.675], [0.467, 6.696, 18.282], [0.379, 1.276, 18.312], [9.304, 1.231, 16.264], [0.413, 7.746, 21.908], [1.26, 0.33, 12.558], [2.156, 5.26, 20.151], [9.155, 9.044, 21.541], [2.016, 1.212, 16.337], [7.371, 6.716, 18.271], [0.406, 10.187, 21.967], [2.026, 2.666, 17.808], [3.646, 10.438, 16.514], [8.638, 3.552, 16.134], [2.152, 0.012, 20.148], [0.403, 1.128, 20.441], [2.154, 3.791, 21.544], [7.463, 1.656, 18.339], [5.657, 7.79, 19.952], [0.324, 4.927, 15.996], [4.441, 9.673, 14.885], [3.873, 6.411, 18.259], [5.669, 4.149, 14.842], [3.43, 1.566, 11.601], [2.151, 5.498, 12.083], [3.783, 1.483, 18.289], [4.204, 7.817, 13.484]]}, "structure_after_r2SCAN": {"cell_angstrom": [10.5, 10.5, 27.0], "elements": "O O O O O O Si O O O O Si O Si O O O O O O Si Si O O O Si O O Si Si O O Si O O O Si Si O O O Si O Si O Si O O O O O Si Si Si O O Si Si O Si O Si O Si O O O Si O O O Si O O O Hf O O O Hf Hf Hf O O O Hf Hf O O O O O O O O O O O Hf O O Hf O Hf O Hf O O Hf Hf O O Hf O O Hf Hf Hf O O O O O Hf Hf Hf O O O O O O Hf O O O Hf Hf O O Hf Hf O O Ca O O O Ca Ca O Ca", "tags": "10001101011011010100010001101011110100110100101110011000110110110010001012112222121121221212222111111221211221212112211222212111121221121112221211111111", "positions_angstrom": [[9.462, 2.196, 13.835], [0.661, 9.747, 8.002], [6.392, 0.08, 5.737], [7.056, 6.276, 7.627], [4.949, 3.983, 17.346], [6.813, 4.384, 9.704], [3.548, 4.322, 8.249], [9.973, 2.879, 11.182], [1.014, 5.761, 5.379], [1.447, 9.346, 10.446], [6.125, 6.936, 9.948], [2.032, 4.522, 5.678], [3.766, 6.837, 11.432], [6.069, 8.566, 9.489], [0.21, 8.219, 5.884], [8.528, 1.964, 9.198], [8.786, 9.761, 6.727], [3.714, 5.561, 9.27], [6.623, 9.384, 8.152], [3.448, 2.837, 8.896], [7.683, 5.137, 8.558], [4.448, 6.854, 10.014], [4.848, 4.446, 7.28], [6.923, 8.059, 5.802], [3.56, 4.6, 5.026], [10.352, 5.698, 9.237], [5.812, 4.687, 12.192], [0.083, 6.417, 7.791], [1.487, 10.407, 9.235], [8.781, 2.547, 7.752], [6.774, 9.243, 10.81], [3.611, 5.106, 13.716], [2.076, 9.463, 11.988], [3.612, 9.804, 11.984], [0.452, 0.403, 5.624], [2.032, 3.395, 11.228], [10.4, 6.648, 6.181], [6.131, 1.59, 6.305], [0.479, 4.194, 9.234], [8.681, 7.758, 12.012], [1.228, 3.154, 5.229], [8.332, 2.175, 15.008], [7.602, 1.926, 6.864], [0.953, 1.858, 6.19], [0.195, 6.293, 10.765], [5.069, 4.354, 5.673], [8.779, 5.917, 9.424], [4.429, 8.365, 9.289], [9.054, 0.48, 11.235], [2.431, 1.623, 6.8], [10.278, 2.245, 7.244], [0.824, 2.966, 10.304], [8.688, 1.962, 10.79], [3.51, 1.493, 7.992], [5.62, 2.829, 5.353], [5.017, 1.381, 7.458], [7.396, 8.774, 12.272], [7.101, 4.279, 11.334], [8.871, 6.285, 5.694], [4.869, 4.026, 13.388], [1.042, 1.45, 9.651], [7.275, 6.494, 6.036], [8.381, 5.143, 11.88], [9.475, 6.335, 11.972], [2.263, 4.556, 7.29], [8.531, 4.134, 7.62], [7.429, 2.686, 11.507], [10.399, 9.663, 6.557], [6.222, 5.468, 5.281], [3.064, 0.186, 8.801], [1.734, 8.175, 12.96], [7.186, 9.444, 6.616], [1.868, 6.51, 15.714], [3.697, 10.1, 21.802], [1.627, 8.962, 16.277], [8.98, 7.428, 17.572], [8.933, 2.453, 19.8], [7.193, 7.66, 21.756], [7.199, 10.102, 21.804], [5.444, 3.701, 21.384], [9.056, 2.465, 17.718], [7.196, 1.042, 20.279], [6.252, 8.343, 13.327], [2.345, 3.876, 16.279], [3.695, 2.407, 21.751], [9.815, 0.421, 13.054], [3.699, 6.287, 20.278], [8.946, -0.077, 19.99], [6.99, 1.443, 14.633], [3.694, 4.85, 21.81], [10.273, 9.587, 14.585], [1.939, 2.447, 19.799], [0.199, 4.847, 21.814], [8.941, 7.701, 19.799], [5.448, -0.076, 19.987], [4.423, 2.578, 12.983], [0.116, 3.696, 17.673], [9.591, 6.934, 15.744], [4.039, 4.999, 15.868], [7.972, 9.95, 13.272], [9.581, 9.233, 17.595], [5.449, 8.952, 21.376], [5.442, 2.45, 19.796], [2.121, 7.428, 17.597], [7.194, 4.852, 21.814], [0.123, 10.373, 16.458], [4.85, 6.832, 15.804], [0.189, 2.405, 21.755], [8.943, 3.702, 21.389], [6.283, 10.004, 14.832], [5.448, 5.171, 19.994], [5.228, 0.762, 16.282], [7.196, 6.29, 20.284], [3.792, 8.878, 17.674], [6.72, 8.878, 16.427], [1.95, 8.949, 21.377], [0.2, 6.284, 20.282], [5.418, 2.189, 17.671], [10.451, 6.16, 13.287], [1.955, 7.696, 19.792], [7.189, 2.408, 21.757], [3.703, 7.658, 21.75], [8.948, 5.175, 20.002], [5.486, 7.64, 17.459], [3.696, 1.038, 20.277], [0.602, 7.696, 14.618], [0.27, 6.604, 18.143], [0.171, 1.196, 18.156], [9.086, 1.14, 16.106], [0.205, 7.655, 21.748], [1.237, 0.281, 12.536], [1.948, 5.169, 19.992], [8.947, 8.953, 21.382], [1.808, 1.103, 16.185], [7.176, 6.619, 18.109], [0.197, 10.096, 21.807], [1.831, 2.575, 17.629], [3.453, 10.344, 16.362], [8.435, 3.481, 15.989], [1.944, -0.079, 19.988], [0.195, 1.037, 20.281], [1.945, 3.7, 21.384], [7.254, 1.587, 18.178], [5.449, 7.699, 19.792], [0.149, 4.798, 15.727], [4.287, 9.567, 14.768], [3.68, 6.315, 18.092], [5.53, 4.101, 14.86], [3.351, 1.527, 11.592], [2.111, 5.5, 12.028], [3.572, 1.364, 18.13], [4.185, 7.675, 13.472]]}, "run_times": ["melt and quench of 2 cells with the learned potential PET-MAD, 64 runs (152 atoms): 1,801 to 5,402 s each on 4 vCPUs (AMD EPYC, Intel Xeon).", "r²SCAN relaxation, 128 runs (152 atoms): 85 to 883 s each on 16 vCPUs (AMD EPYC, Intel Xeon).", "HSE06 single point, 4 runs (152 atoms): 352 to 643 s each on 16 vCPUs (AMD EPYC, Intel Xeon)."]}